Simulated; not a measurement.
{"formula": "Ag2IrCl8", "space_group": "C2/m", "property": "relaxed structure and formation energy", "method": {"name": "r²SCAN+rVV10", "program": "Our DFT code, and our DFT code for spin–orbit coupling, in r²SCAN's locally collinear form", "known_error": "On layered crystals in our tests, it missed measured formation enthalpies by 0.08 eV per atom and volumes by 1.9% on average. Its competing phases and elements may have used any of our builds. Put on one zero, their energies agreed within 0.13 meV per atom in nine of ten, but about one magnetic run in fifty ended in another state."}, "notes": ["The values with spin–orbit coupling rest on a further run, with no atom moved and the spins started along c. All the others leave it out. In our tests on six compounds, our DFT code and VASP differed by 0.01 eV per atom on average in the coupling's effect on the formation energy.", "The hull is built from a list of measured and predicted phases of these elements, in the same method. Most of those were relaxed by a learned potential and then loosely by DFT, which in a few left the potential's cell as it was.", "In our tests the cohesive energies of 22 transition metals missed by 0.4 eV per atom on average, and a compound carries its elements' errors in proportion.", "A label such as Cl1 counts that element's sites, in the structure's order.", "The formation energy is relative to fcc Ag, fcc Ir and Cl₂ molecules.", "Our list of phases has no other structure of this formula, so none was compared.", "Its two gaps alone don't show whether spin–orbit coupling has inverted the bands.", "Without a U, the gap in r²SCAN+rVV10 of a compound with moments on an open d shell can be several times too narrow.", "The magnetic orders were compared without spin–orbit coupling, which is strong on Ir, and can change which is lowest.", "r²SCAN+rVV10 can choose the wrong magnetic order, or give one to a crystal that really has none."], "caution": "Some of these results are doubtful; see the notes after them.", "values": {"formation_energy_eV_per_atom": -0.54, "energy_above_hull_meV_per_atom": 87, "cohesive_energy_eV_per_atom": 2.76, "band_gap_eV": 0.06, "gap_is_direct": false, "least_direct_gap_eV": 0.14, "density_g_per_cm3": 4.0, "volume_Å3_per_atom": 26.12, "magnetic_order": "ferromagnetic", "kind_of_order_is_decided_in_this_method": false, "net_moment_μB_per_formula_unit": 1.0, "formation_energy_with_spin_orbit_eV_per_atom": -0.551, "band_gap_with_spin_orbit_eV": 0.21, "dimensions_of_bonding": 2, "is_polar": false, "nearest_neighbours_Å": {"Cl–Cl": 2.16, "Ir–Cl": 2.32, "Ag–Cl": 2.47}, "neighbours": {"Ag": "6 Cl (4 at 2.47 to 2.61 and 2 at 3.11 Å) and 1 Ag at 2.93 Å [distorted AgCl₆ trigonal prism]", "Ir": "6 Cl (2 at 2.32 and 4 at 2.33 Å) [IrCl₆ octahedron]", "Cl1": "1 Ir at 2.32 Å and 1 Ag at 2.47 Å (Ir–Cl–Ag 95°)", "Cl2": "1 Cl at 2.16 Å and 1 Ag at 2.49 Å (Cl–Cl–Ag 178°)", "Cl3": "1 Ir at 2.33 Å and 2 Ag at 2.61 and 3.11 Å"}, "shortest_distances_of_other_pairs_Å": {"Ag–Ir": 3.54}, "lowest_mixture_of_other_formulas": [{"formula": "AgIrCl6", "space_group": "C2", "share_of_atoms": 0.727, "formation_energy_eV_per_atom": -0.647, "structure_is_by_analogy": true}, {"formula": "Ag3Cl5", "space_group": "C2/m", "share_of_atoms": 0.242, "formation_energy_eV_per_atom": -0.621, "structure_is_by_analogy": true}, {"formula": "Cl2", "space_group": "Cmce", "share_of_atoms": 0.03, "formation_energy_eV_per_atom": -0.207, "structure_is_from": "the Materials Project"}], "energy_above_that_mixture_meV_per_atom": 87}, "structure": {"cell": {"a": 10.374, "b": 9.064, "c": 6.66, "beta": 113.41}, "sites": [["Ag", "4i", 0.1536, 0, 0.5791], ["Ir", "2a", 0, 0, 0], ["Cl", "4i", 0.2268, 0, 0.2688], ["Cl", "4i", 0.3963, 0, 0.8693], ["Cl", "8j", 0.0646, 0.178, 0.8048]], "relaxed_in": "r²SCAN+rVV10", "before_relaxation": {"source": "a calculated one from the Alexandria database", "space_group": "C2/m", "cell": {"a": 11.078, "b": 10.341, "c": 6.8, "beta": 115.86}, "sites": [["Ag", "4i", 0.1548, 0, 0.6066], ["Ir", "2a", 0, 0, 0], ["Cl", "4i", 0.2134, 0, 0.294], ["Cl", "4i", 0.4144, 0, 0.8474], ["Cl", "8j", 0.0695, 0.1575, 0.8233]]}}, "notes_on_the_results": {"notes": ["DFT reaches this structure both by itself and after a learned potential has taken the relaxation's first steps. No distortion of lower symmetry was looked for, except any that an order of spins or orbitals brings, so the crystal may be unstable against one.", "Another state ties with parallel spins, which are shown by convention.", "Through its 6 Cl, Ag shares faces with 1 Ag and 1 Ir, and an edge with 1 Ir. Through its 6 Cl, Ir shares faces with 2 Ag, and edges with 2 Ag.", "The strongest bonds, judged by their lengths, form layers, and the shortest contact between those is Cl–Cl at 3.51 Å.", "The magnetic order is undecided, since the lowest states are too close to rank with confidence.", "The band gap is indirect, from a point near k = (0, 0.46, 0.5) to a point near k = (0.05, 0, 0.16). Both edges of the gap belong to the minority spin. The least direct gap within one spin lies at a point near k = (0, 0.38, 0.5). Here k is in the reciprocal axes of the conventional cell.", "The two runs' gaps are 0.21 eV with the coupling and 0.07 eV without it. The gap with the coupling is given as it stands, so its difference from the ground state's own gap includes the change of PAW data. The spins' common axis was held where it started, and another may be lower in energy.", "With spin–orbit coupling, Ir's spin density can point many ways within each atom, and r²SCAN has no unique form for that. The run with it takes the locally collinear form, which follows the spin's direction at each point. The gap and Ir's spin can depend strongly on that choice, and on the code. The projected form, which is our DFT code's default and takes only the spin along one axis, tends to give narrower gaps, and the multicollinear form wider ones. None is known to be the most accurate. We haven't tested this form's energies or densities of states against another code."]}, "run_times": {"relaxation_and_ground_state": ["The learned potential PET-MAD, first guess at the structure, which DFT may not use (11 atoms): 15 s on 4 vCPUs (Intel Xeon).", "Our DFT code, r²SCAN+rVV10 single point, 3 runs (11 atoms): from 10 s (100 k-points, light settings) to 12 s (32 k-points, spin-polarised) on 4 vCPUs (Intel Xeon), summing to 34 s.", "Our DFT code, r²SCAN+rVV10 single point, 20 runs (spin-polarised): from 4 s (11 atoms, 96 k-points, light settings) to 44 s (22 atoms, 50 k-points, light settings) on 16 vCPUs, summing to 4.1 min.", "Our DFT code, r²SCAN+rVV10 relaxation, 6 runs (spin-polarised): from 6 s (11 atoms, 48 k-points, 2 steps) to 59 s (22 atoms, 162 k-points, 2 steps) on 16 vCPUs (Intel Xeon), summing to 2.5 min.", "Our DFT code, r²SCAN+rVV10 single point with band energies, 3 runs (11 atoms, 324 k-points, spin-polarised): from 20 s (bands at 20 k-points) to 36 s (bands at 117 k-points) on 16 vCPUs (Intel Xeon), summing to 89 s.", "Our DFT code, r²SCAN+rVV10 single point with band energies (11 atoms, 45 k-points, bands at 16 k-points, spin-polarised): 33 s on 16 vCPUs (Intel Xeon).", "Our DFT code, r²SCAN+rVV10+SOC single point with band energies (11 atoms, 45 k-points, bands at 16 k-points, with a search for the band edges over many further k-points): 2.0 min on 16 vCPUs (Intel Xeon).", "Together these used 2.9 vCPU-hours."]}}